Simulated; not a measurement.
{"material": "Pm-3n W(110) on Fm-3m Au(110)", "family": "joints between two conductors", "design": {"substrate": "Au", "film": "W Pm-3n", "fit": 1}, "method": "One abrupt interface between two stoichiometric slabs in vacuum, at 0 K, with the film strained to the substrate. Indices are on the axes of each space group's standard setting. Each crystal was relaxed beforehand in r²SCAN+rVV10 in VASP. The learned potential PET-MAD ranked its faces and endings, and with D3 chose the arrangement, and but for magnetic metals and some other magnets set the film's thinning and inner displacements and each slab's far face, which DFT holds as they are. r²SCAN+rVV10 in our DFT code (PAW, 480 eV, dipole correction) relaxed up to 6 Å on each side of the interface, and the same atoms of each slab alone, for up to three pairs of endings. The values are those of the pair with the highest work of separation less the cost of its two cuts, which is the potential's less what the bare slabs gain in DFT.", "check_against_measurements": {"summary": "The works were compared with published values for 30 pairs. The 6 pairs of solid elements, whose values rest on estimated surface energies, were 0.27 J/m² off (root mean square), but the 24 of a metal on a carbide, nitride or boride, mostly measured as liquid drops and then raised by 28% (the median by which the solid metals' calculated surface energies exceed their liquids' measured surface tensions), were 1.3 J/m² too high on average, and their differences hardly beat predicting none (1.15 against 1.26 J/m²). The work functions of 41 faces, nearly all of elements, were 0.31 eV off, and 0.11 eV too low on average. Works between other compounds, and the distance, are unchecked. About a fifth of the library was added after this comparison: most of its magnets, ordered alloys and semimetals, every crystal of over 24 atoms, and those with Pr, Nd or a noble gas.", "properties": {"work of separation": {"bar": "missed, with an error in a change of 1.18 J/m², against a bar of 0.45 and 1.44 for predicting no change", "least_change_taken_as_resolved": "1.45 J/m²"}, "contact potential": {"bar": "missed, with an error in a change of 0.41 eV, against a bar of 0.30 and 0.82 for predicting no change", "least_change_taken_as_resolved": "0.45 eV"}}}, "warnings": ["Nothing tests how far the two crystals would react in time, or whether this interface could be grown. Other faces, endings or oxygen contents can give very different values."], "caution": "Some of these results are doubtful; see the notes after them.", "substrate": {"formula": "Au", "space_group": "Fm-3m", "lattice_lengths_A": [4.112, 4.112, 4.112], "face": "(110)", "cells_in_the_ending": 1, "outer_planes_before_relaxing": "Au, Au at 1.5 Å, Au at 2.9 Å", "bare_work_function_eV": 5.03}, "film": {"formula": "W", "space_group": "Pm-3n", "lattice_lengths_A": [5.037, 5.037, 5.037], "face": "(110)", "cells_in_the_ending": 1, "outer_planes_before_relaxing": "W, W₂ at 0.9 Å, W₂ at 1.8 Å, W₂ at 2.7 Å (the cut goes through a plane of W₂, and leaves it partly filled, with W)", "note": "The lattice lengths are the unstrained crystal's, and the bare levels the strained film's.", "bare_work_function_eV": 4.13}, "fit": "1 cell of W(110) on 3 of Au(110), with [001] along [1-1-2], in 35.9 Å² and 56 atoms; the film is strained by +0.0% and +0.0% in the plane and +0.2% along its normal", "values": {"work_of_separation_J_per_m2": 4.26, "shortest_distance_across_A": 2.67, "contact_potential_eV": -0.91}, "standard_errors": {"work_of_separation_J_per_m2": 0.12, "contact_potential_eV": 0.3}, "definitions": {"work_of_separation_J_per_m2": "The energy to part the interface into two relaxed slabs, with the film still strained.", "shortest_distance_across_A": "The shortest distance between an atom of the substrate and one of the film.", "contact_potential_eV": "The film's work function less the substrate's, on the bare faces that join.", "standard_errors": "Rough allowances for tied endings, a field in a slab, charge in r²SCAN's bands or a semimetal's gap on the k-mesh. They aren't statistical, and leave out the method's own error."}, "search": ["the learned potential PET-MAD, with D3's dispersion, relaxed 32 placings of 2 pairs of endings, and has a work of separation of 4.31 J/m² for this one", "W ends, before relaxing and in one cell of its face, in W, W₂ at 0.9 Å, W₂ at 1.8 Å, W₂ at 2.7 Å (the cut goes through a plane of W₂, and leaves it partly filled, with W)"], "other_endings": ["in the same DFT with W ending in W₂, W₂ at 0.9 Å, W₂ at 1.8 Å, W₂ at 2.7 Å, which ranks 0.06 J/m² behind: contact potential −0.31 eV and work of separation 4.02 J/m², with a bare work function of 4.72 eV for W and W–Au nearest across (its joined cell's furthest atom, of Au, moved 0.78 Å)", "another pair of endings ties with the first, in this ranking or in the potential's alone, so its values could have come first"], "bonding": "shortest distance across 2.67 Å (W–Au, the film's atom first); contacts within 1.17 times their covalent radii and 0.7 Å of both atoms' shortest: W–Au 53.0 per nm² at 2.67–3.33 Å", "structure": {"cell_A": [[2.907, 4.112, 0.0], [-5.815, 4.112, 0.0], [0.0, 0.0, 38.4]], "symbols": "Au Au Au Au Au Au Au Au Au Au Au Au Au Au Au Au Au Au Au Au Au Au Au Au W W W W W W W W W W W W W W W W W W W W W W W W W W W W W W W W", "substrate_atoms": 24, "positions_from_the_learned_potential_A": [[-1.45, 6.16, 6.62], [-2.9, 4.11, 7.88], [-1.45, 6.17, 9.46], [-2.91, 4.11, 10.88], [-1.47, 6.17, 12.41], [-2.92, 4.11, 13.8], [-1.39, 6.62, 15.99], [-3.52, 6.32, 17.79], [-4.35, 6.16, 6.62], [-2.9, 8.22, 7.88], [-4.36, 6.17, 9.46], [-5.81, 4.11, 10.88], [1.46, 2.07, 12.32], [-5.77, 4.14, 13.89], [-4.15, 6.16, 15.1], [-0.06, 0.77, 16.92], [-1.45, 2.05, 6.62], [0.0, 4.11, 7.88], [-1.45, 2.05, 9.46], [0.0, 4.11, 10.88], [-1.45, 2.05, 12.33], [-0.04, 4.15, 13.82], [-1.63, 2.13, 15.14], [0.14, 3.83, 16.64], [-3.66, 6.48, 31.78], [0.34, 0.56, 31.1], [-0.04, 3.93, 30.91], [-1.35, 6.39, 30.08], [-2.81, 4.34, 30.08], [-1.34, 1.76, 29.5], [1.54, 2.8, 29.38], [-0.62, 4.33, 28.4], [-4.99, 4.34, 28.43], [-2.76, 2.76, 27.56], [-2.81, 5.88, 27.54], [1.57, 4.33, 26.69], [0.11, 2.27, 26.69], [-4.24, 3.81, 25.78], [-1.34, 4.84, 25.78], [-3.52, 6.38, 24.89], [-2.06, 2.27, 24.89], [0.12, 0.73, 24.0], [0.12, 3.81, 24.0], [-1.34, 6.38, 23.11], [-2.8, 4.33, 23.11], [-1.34, 1.76, 22.24], [1.58, 2.77, 22.22], [-0.61, 4.33, 21.35], [-4.99, 4.33, 21.3], [-2.8, 2.8, 20.48], [-2.78, 5.86, 20.43], [1.52, 4.37, 19.6], [0.07, 2.29, 19.61], [-4.19, 3.75, 18.65], [-1.26, 4.78, 18.72], [-2.17, 2.4, 17.8]], "relaxed_positions_A": [[-1.45, 6.16, 6.62], [-2.9, 4.11, 7.88], [-1.45, 6.17, 9.46], [-2.91, 4.11, 10.88], [-1.48, 6.17, 12.4], [-2.91, 4.11, 13.75], [-1.39, 6.6, 15.97], [-3.53, 6.36, 17.78], [-4.35, 6.16, 6.62], [-2.9, 8.22, 7.88], [-4.36, 6.17, 9.46], [-5.81, 4.11, 10.88], [1.46, 2.07, 12.31], [-5.77, 4.15, 13.87], [-4.1, 6.14, 15.09], [-0.05, 0.78, 16.87], [-1.45, 2.05, 6.62], [0.0, 4.11, 7.88], [-1.45, 2.05, 9.46], [0.0, 4.11, 10.88], [-1.46, 2.03, 12.3], [-0.04, 4.1, 13.78], [-1.67, 2.11, 15.09], [0.15, 3.83, 16.59], [-3.65, 6.49, 31.75], [0.34, 0.58, 31.07], [-0.03, 3.94, 30.88], [-1.34, 6.41, 30.05], [-2.8, 4.35, 30.05], [-1.33, 1.77, 29.47], [1.55, 2.82, 29.35], [-0.61, 4.35, 28.37], [-4.98, 4.35, 28.4], [-2.75, 2.77, 27.53], [-2.8, 5.89, 27.51], [1.57, 4.34, 26.66], [0.12, 2.28, 26.66], [-4.23, 3.82, 25.75], [-1.33, 4.85, 25.75], [-3.51, 6.39, 24.86], [-2.06, 2.28, 24.86], [0.13, 0.74, 23.97], [0.13, 3.82, 23.97], [-1.34, 6.41, 23.06], [-2.8, 4.35, 23.06], [-1.32, 1.77, 22.2], [1.58, 2.79, 22.16], [-0.6, 4.34, 21.31], [-4.98, 4.35, 21.25], [-2.78, 2.81, 20.43], [-2.75, 5.86, 20.4], [1.53, 4.4, 19.55], [0.07, 2.32, 19.55], [-4.18, 3.76, 18.6], [-1.26, 4.8, 18.65], [-2.17, 2.4, 17.76]], "largest_force_eV_per_A": 0.023}, "notes_on_the_results": {"warnings": ["The joined cell has rearranged, moving an atom of Au in Au by 2.6 Å, and another search could end elsewhere."]}, "run_times": ["structure search with the learned potential PET-MAD and D3 (56 atoms): 137 s on 16 vCPUs (AMD EPYC).", "r²SCAN+rVV10 relaxation of a slab in our DFT code, 5 runs (24 to 56 atoms): 25 to 129 s each on 16 vCPUs (AMD EPYC).", "r²SCAN+rVV10 single point of a slab in our DFT code, 5 runs (24 to 56 atoms): 16 to 160 s each on 16 vCPUs (AMD EPYC)."]}